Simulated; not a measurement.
{"material": "amorphous Ga₀.₉Hf₀.₁O₁.₅₅ on InP", "family": "amorphous insulators on silicon, germanium and other cubic channels", "design": {"channel": "InP", "host": "Ga", "guest": "Hf", "share": 0.1, "nitrogen": 0}, "what": "one periodic stack of amorphous Ga₀.₉Hf₀.₁O₁.₅₅ and InP(001), with two interfaces", "formula": "Ga58Hf6In48O111P40", "method": "A stack is periodic, with two abrupt interfaces on InP(001), and has no native oxide, interlayer, hydrogen or fixed charge. Both of the channel's faces end in In. The insulator has just enough extra anions to take the electrons of the faces' cut bonds. The insulator was melted and quenched between the faces by the learned potential PET-MAD, with every mass set to 25 u, under restraints that keep the channel whole, its back bonds free of anions, the anions apart and the film unpolarised. Then r²SCAN relaxed it for up to about eight steps at one k-point, with the channel's inner planes held, and lined up the two sides by the potentials at their atoms. The insulator's edges are medians over 6 cells of the glass alone, which PET-MAD quenched and r²SCAN relaxed. They are from PBE0 with 1/ε∞ of exact exchange, in one snapshot of PET-MAD's zero-point and 300 K vibrations. The channel's edges are HSE06's at r²SCAN's lattice, with the valence edge raised as spin–orbit coupling raises r²SCAN's. The code is our DFT code, but for the channel's lattice and spin–orbit shift and the glass's ε∞, which are VASP's.", "check_against_measurements": {"summary": "This method failed its check, against internal photoemission from one group on 12 channels and photoemission from seven groups on silicon. Between channels, a change in the insulator's conduction edge over the channel's valence edge was 0.68 eV off (root mean square), where 0.5 was allowed and predicting no change gives 0.70. A change of insulator was 0.69 eV off for electrons, against 0.64, and 0.87 for holes, against 0.92. Without silica, both were about twice as far off as predicting no change. Against internal photoemission, the conduction edges of insulators other than silica lay 0.5 eV too low on silicon, on average, and 0.5 eV too high on germanium. Barriers for holes were 0.7 eV too high on average, and Al₂O₃'s and HfO₂'s on silicon 0.9 to 2.3 eV too high. Nine of the alloy channels weren't compared, SiGe among them. The channel's gap, which the barrier for electrons subtracts, is unchecked, as are the density, the permittivity and the bonds.", "properties": {}}, "caveats": ["The potential feels no long-range field, and it sets where the ions near the interface end up, and so the interface's dipole. Melting eight pairs again in r²SCAN moved their mean barriers by up to 0.7 eV, and the standard errors leave that out.", "A stack has a gap if r²SCAN gives it over 0.3 eV at its one k-point. The others are averaged in, and the mean is unsound if they are the majority.", "By our own rule, a cell is partly crystallised if its cations' strongest Bragg peak is over half a perfect crystal's. Glassy ones have 0.15 to 0.4 of it, and some lie between.", "The hybrid's gaps of these glasses can miss those of real films by about 2 eV either way. Silica's is 9.9 eV against a measured 8.9 (Afanas'ev and Stesmans, 2000)."], "this_stack": {"electron_barrier_ev": 0.615, "hole_barrier_ev": 2.928, "r2scan_gap_at_one_k_point_ev": 0.84}, "mean_of_all_stacks": {"electron_barrier_ev": 0.848, "hole_barrier_ev": 2.694, "percent_with_a_gap": 100.0}, "partly_crystallised": false, "strongest_bragg_peak_of_the_cations": 0.245, "mean_atom_of_the_channel_faces": {"bonds_to_insulator_anions": 2.75, "bonds_to_insulator_cations": 0.25, "bonds_along_the_face": 0.0, "share_with_under_four_bonds": 0.0}, "largest_force_left_ev_angstrom": 0.146, "quench_ps": 14.1, "structure_from_learned_potential": {"lattice_angstrom": [[11.81, 0.0, 0.0], [0.0, 11.81, 0.0], [0.0, 0.0, 32.851]], "sites_fractional": [["In", 0.0087, 0.994, 0.4532], ["In", 0.2326, 0.2156, 0.4599], ["In", 0.0346, 0.5233, 0.4508], ["In", 0.3061, 0.7086, 0.4706], ["In", 0.4629, 0.0065, 0.4586], ["In", 0.7208, 0.1815, 0.4528], ["In", 0.5335, 0.5177, 0.4523], ["In", 0.7712, 0.7628, 0.4387], ["P", 0.1366, 0.3718, 0.4101], ["P", 0.3634, 0.1245, 0.4049], ["P", 0.1382, 0.8685, 0.4092], ["P", 0.3893, 0.6245, 0.4045], ["P", 0.6273, 0.358, 0.4107], ["P", 0.8753, 0.1141, 0.4036], ["P", 0.6224, 0.891, 0.4075], ["P", 0.8889, 0.6167, 0.4027], ["In", 0.0001, 0.2534, 0.3624], ["In", 0.2428, 0.9945, 0.3602], ["In", 0.0111, 0.7585, 0.3608], ["In", 0.2542, 0.5026, 0.3617], ["In", 0.4967, 0.2503, 0.3614], ["In", 0.7483, 0.9985, 0.3582], ["In", 0.5057, 0.7574, 0.361], ["In", 0.7479, 0.4917, 0.3618], ["P", 0.125, 0.125, 0.3146], ["P", 0.375, 0.375, 0.3146], ["P", 0.125, 0.625, 0.3146], ["P", 0.375, 0.875, 0.3146], ["P", 0.625, 0.125, 0.3146], ["P", 0.875, 0.375, 0.3146], ["P", 0.625, 0.625, 0.3146], ["P", 0.875, 0.875, 0.3146], ["In", 0.0, 0.0, 0.2696], ["In", 0.25, 0.25, 0.2696], ["In", 0.0, 0.5, 0.2696], ["In", 0.25, 0.75, 0.2696], ["In", 0.5, 0.0, 0.2696], ["In", 0.75, 0.25, 0.2696], ["In", 0.5, 0.5, 0.2696], ["In", 0.75, 0.75, 0.2696], ["P", 0.125, 0.375, 0.2247], ["P", 0.375, 0.125, 0.2247], ["P", 0.125, 0.875, 0.2247], ["P", 0.375, 0.625, 0.2247], ["P", 0.625, 0.375, 0.2247], ["P", 0.875, 0.125, 0.2247], ["P", 0.625, 0.875, 0.2247], ["P", 0.875, 0.625, 0.2247], ["In", 0.0, 0.25, 0.1797], ["In", 0.25, 0.0, 0.1797], ["In", 0.0, 0.75, 0.1797], ["In", 0.25, 0.5, 0.1797], ["In", 0.5, 0.25, 0.1797], ["In", 0.75, 0.0, 0.1797], ["In", 0.5, 0.75, 0.1797], ["In", 0.75, 0.5, 0.1797], ["P", 0.125, 0.125, 0.1348], ["P", 0.375, 0.375, 0.1348], ["P", 0.125, 0.625, 0.1348], ["P", 0.375, 0.875, 0.1348], ["P", 0.625, 0.125, 0.1348], ["P", 0.875, 0.375, 0.1348], ["P", 0.625, 0.625, 0.1348], ["P", 0.875, 0.875, 0.1348], ["In", 0.0097, 0.9957, 0.0899], ["In", 0.2564, 0.2465, 0.0874], ["In", 0.0067, 0.4906, 0.0908], ["In", 0.255, 0.7444, 0.0894], ["In", 0.4972, 0.0011, 0.0898], ["In", 0.7521, 0.2486, 0.0892], ["In", 0.4974, 0.4969, 0.0866], ["In", 0.7584, 0.7384, 0.0927], ["P", 0.1186, 0.3607, 0.0423], ["P", 0.3773, 0.1204, 0.0401], ["P", 0.1498, 0.8864, 0.0448], ["P", 0.3514, 0.6028, 0.0393], ["P", 0.6298, 0.3716, 0.0409], ["P", 0.8784, 0.1166, 0.0471], ["P", 0.6186, 0.8552, 0.0527], ["P", 0.8805, 0.6139, 0.0486], ["In", 0.9949, 0.2279, 0.996], ["In", 0.2597, 0.0035, 0.9859], ["In", 0.0135, 0.7526, 0.0148], ["In", 0.1768, 0.502, 0.9881], ["In", 0.5356, 0.2132, 0.999], ["In", 0.7597, 0.9665, 0.0128], ["In", 0.4771, 0.7508, 0.0093], ["In", 0.7704, 0.4853, 0.9967], ["Ga", 0.382, 0.1814, 0.9066], ["O", 0.2091, 0.1752, 0.7162], ["O", 0.6299, 0.4746, 0.6083], ["Ga", 0.4547, 0.8247, 0.9258], ["O", 0.1199, 0.3849, 0.7481], ["O", 0.0707, 0.6239, 0.7812], ["O", 0.4864, 0.9553, 0.8025], ["O", 0.3336, 0.7083, 0.677], ["O", 0.6952, 0.8972, 0.9519], ["O", 0.7325, 0.8642, 0.8349], ["O", 0.2632, 0.7579, 0.532], ["O", 0.3579, 0.1138, 0.5005], ["Ga", 0.2084, 0.3646, 0.889], ["O", 0.9053, 0.8258, 0.4815], ["O", 0.6563, 0.0893, 0.9867], ["O", 0.2329, 0.9527, 0.6677], ["O", 0.7348, 0.7967, 0.5363], ["O", 0.0666, 0.0259, 0.8765], ["Ga", 0.3873, 0.7438, 0.8403], ["O", 0.0854, 0.8969, 0.722], ["Ga", 0.0724, 0.2278, 0.5911], ["Ga", 0.2267, 0.2358, 0.6636], ["O", 0.1281, 0.6967, 0.8697], ["O", 0.2326, 0.3982, 0.6649], ["O", 0.5017, 0.1389, 0.5741], ["O", 0.3321, 0.1921, 0.6257], ["Ga", 0.6318, 0.5982, 0.9285], ["O", 0.9562, 0.5522, 0.9053], ["O", 0.3463, 0.7463, 0.8976], ["Ga", 0.0285, 0.1131, 0.8296], ["Ga", 0.681, 0.3456, 0.8999], ["Ga", 0.5099, 0.9405, 0.7456], ["O", 0.161, 0.6104, 0.6192], ["O", 0.1077, 0.1037, 0.9714], ["Ga", 0.5735, 0.3308, 0.5936], ["Ga", 0.6913, 0.5305, 0.7434], ["O", 0.1113, 0.8558, 0.9276], ["O", 0.16, 0.1271, 0.5632], ["Ga", 0.6972, 0.7059, 0.8312], ["Ga", 0.9466, 0.1271, 0.6708], ["O", 0.7689, 0.7667, 0.617], ["Ga", 0.0388, 0.6813, 0.9165], ["Ga", 0.1694, 0.421, 0.5349], ["O", 0.8499, 0.638, 0.8253], ["Ga", 0.3621, 0.1836, 0.754], ["Ga", 0.6887, 0.648, 0.5195], ["Ga", 0.2521, 0.4782, 0.6138], ["O", 0.1449, 0.865, 0.6024], ["O", 0.5237, 0.187, 0.7801], ["O", 0.1253, 0.42, 0.9334], ["O", 0.4077, 0.0435, 0.7253], ["O", 0.6951, 0.6075, 0.8771], ["O", 0.3589, 0.7832, 0.6002], ["Hf", 0.4526, 0.5171, 0.5507], ["Ga", 0.5943, 0.041, 0.545], ["O", 0.4379, 0.3468, 0.5666], ["O", 0.9375, 0.213, 0.5629], ["Ga", 0.401, 0.4253, 0.7503], ["O", 0.5645, 0.4434, 0.7544], ["O", 0.1395, 0.3683, 0.5887], ["Ga", 0.8012, 0.7851, 0.95], ["O", 0.0796, 0.2177, 0.7932], ["O", 0.9647, 0.0869, 0.7261], ["O", 0.4192, 0.13, 0.8546], ["O", 0.8221, 0.1838, 0.6405], ["O", 0.8493, 0.515, 0.749], ["O", 0.9525, 0.9762, 0.6508], ["O", 0.5861, 0.2473, 0.6422], ["O", 0.5679, 0.6553, 0.5552], ["O", 0.291, 0.8832, 0.8428], ["O", 0.4018, 0.5369, 0.6141], ["Ga", 0.7986, 0.1667, 0.5846], ["Ga", 0.1755, 0.3454, 0.7991], ["O", 0.2708, 0.5207, 0.5563], ["O", 0.5279, 0.9384, 0.8983], ["O", 0.9897, 0.7655, 0.6516], ["Ga", 0.8117, 0.0056, 0.8378], ["O", 0.5282, 0.6987, 0.9486], ["O", 0.4677, 0.9837, 0.6449], ["O", 0.5956, 0.4511, 0.5143], ["O", 0.664, 0.9378, 0.737], ["O", 0.6974, 0.6271, 0.6966], ["O", 0.9811, 0.234, 0.927], ["O", 0.8791, 0.1584, 0.8416], ["Ga", 0.9471, 0.5647, 0.5536], ["O", 0.662, 0.6421, 0.4658], ["Ga", 0.9638, 0.4019, 0.9256], ["O", 0.0816, 0.1835, 0.6445], ["Ga", 0.2119, 0.8259, 0.8866], ["O", 0.7302, 0.2047, 0.9194], ["O", 0.8665, 0.7907, 0.7497], ["Ga", 0.4786, 0.1292, 0.6321], ["Ga", 0.0192, 0.6168, 0.6418], ["O", 0.0276, 0.4668, 0.517], ["O", 0.4312, 0.2943, 0.718], ["O", 0.1672, 0.4492, 0.8413], ["O", 0.8689, 0.0498, 0.4957], ["O", 0.9076, 0.3889, 0.9781], ["O", 0.3416, 0.3282, 0.9119], ["Ga", 0.978, 0.9225, 0.9062], ["Ga", 0.7362, 0.3912, 0.5245], ["O", 0.6461, 0.4466, 0.9418], ["O", 0.7539, 0.6409, 0.9617], ["O", 0.2512, 0.3029, 0.5153], ["Hf", 0.2441, 0.971, 0.7302], ["Ga", 0.9538, 0.9347, 0.7489], ["O", 0.833, 0.3903, 0.8854], ["O", 0.7881, 0.4376, 0.6678], ["Hf", 0.6455, 0.049, 0.9266], ["Ga", 0.3344, 0.9267, 0.6246], ["Ga", 0.5784, 0.2816, 0.7404], ["Ga", 0.1329, 0.1311, 0.9154], ["Ga", 0.3662, 0.7106, 0.7296], ["Ga", 0.8978, 0.855, 0.6154], ["O", 0.1502, 0.227, 0.8709], ["O", 0.1041, 0.92, 0.5077], ["O", 0.4072, 0.5681, 0.4952], ["Ga", 0.9224, 0.6485, 0.7746], ["O", 0.2808, 0.0698, 0.9247], ["Ga", 0.5593, 0.1865, 0.8344], ["Ga", 0.7281, 0.2888, 0.6666], ["Hf", 0.7221, 0.5877, 0.6353], ["O", 0.5102, 0.1597, 0.9376], ["O", 0.5949, 0.3204, 0.8563], ["O", 0.8907, 0.8572, 0.9888], ["O", 0.2651, 0.074, 0.7839], ["O", 0.8026, 0.5377, 0.5328], ["Ga", 0.4281, 0.6785, 0.6357], ["O", 0.9013, 0.5637, 0.6094], ["O", 0.7157, 0.2699, 0.7208], ["Ga", 0.087, 0.8912, 0.6607], ["Ga", 0.6296, 0.788, 0.584], ["O", 0.7094, 0.2893, 0.5679], ["Ga", 0.1389, 0.9697, 0.5591], ["O", 0.0352, 0.6942, 0.5519], ["O", 0.4108, 0.858, 0.4869], ["O", 0.303, 0.8351, 0.7537], ["O", 0.312, 0.545, 0.7345], ["O", 0.0886, 0.6472, 0.9696], ["O", 0.391, 0.8758, 0.9743], ["Ga", 0.0599, 0.2239, 0.7369], ["Ga", 0.1671, 0.6073, 0.8236], ["O", 0.6746, 0.6629, 0.7767], ["Ga", 0.5833, 0.9158, 0.8444], ["O", 0.6063, 0.0804, 0.4899], ["Hf", 0.6902, 0.7757, 0.7311], ["Hf", 0.334, 0.1803, 0.5539], ["O", 0.7383, 0.0336, 0.5669], ["O", 0.5132, 0.7785, 0.7344], ["Ga", 0.8399, 0.542, 0.8689], ["Ga", 0.1778, 0.4821, 0.7097], ["O", 0.3268, 0.3228, 0.7864], ["Ga", 0.3526, 0.0156, 0.8243], ["O", 0.0669, 0.1595, 0.4769], ["O", 0.3125, 0.9862, 0.5693], ["O", 0.9457, 0.981, 0.8042], ["O", 0.6584, 0.0656, 0.8527], ["Ga", 0.9127, 0.4359, 0.7041], ["Ga", 0.8392, 0.9182, 0.5273], ["Ga", 0.8668, 0.176, 0.8964], ["O", 0.1247, 0.6648, 0.4714], ["O", 0.8197, 0.2912, 0.4925], ["O", 0.3168, 0.636, 0.8128], ["O", 0.9441, 0.9211, 0.5685], ["O", 0.9573, 0.2893, 0.7015], ["Ga", 0.9388, 0.1901, 0.506], ["O", 0.5413, 0.7578, 0.8437], ["O", 0.9093, 0.7794, 0.9084], ["Ga", 0.3858, 0.8595, 0.5434], ["O", 0.5806, 0.7053, 0.6328], ["Ga", 0.05, 0.7729, 0.502], ["Ga", 0.1903, 0.7217, 0.5795], ["O", 0.5363, 0.8999, 0.5611], ["O", 0.035, 0.5336, 0.6897], ["O", 0.8441, 0.0104, 0.9004]]}, "structure_after_r2scan": {"lattice_angstrom": [[11.81, 0.0, 0.0], [0.0, 11.81, 0.0], [0.0, 0.0, 32.851]], "sites_fractional": [["In", 0.0052, 0.9982, 0.4521], ["In", 0.2299, 0.2203, 0.46], ["In", 0.034, 0.5283, 0.4517], ["In", 0.307, 0.7133, 0.472], ["In", 0.4624, 0.0142, 0.4583], ["In", 0.7186, 0.1892, 0.4522], ["In", 0.5334, 0.5241, 0.4544], ["In", 0.771, 0.7673, 0.4386], ["P", 0.1355, 0.3764, 0.4105], ["P", 0.3608, 0.1286, 0.4046], ["P", 0.1379, 0.8713, 0.4096], ["P", 0.3889, 0.6269, 0.4057], ["P", 0.6238, 0.3616, 0.4113], ["P", 0.8725, 0.1176, 0.4033], ["P", 0.6215, 0.8942, 0.4078], ["P", 0.8878, 0.6193, 0.4032], ["In", 0.0008, 0.2546, 0.3628], ["In", 0.2428, 0.9948, 0.3602], ["In", 0.0118, 0.7596, 0.3612], ["In", 0.2556, 0.5041, 0.3622], ["In", 0.4969, 0.251, 0.3614], ["In", 0.7483, 0.999, 0.3582], ["In", 0.5062, 0.7582, 0.3615], ["In", 0.7477, 0.4918, 0.3624], ["P", 0.125, 0.125, 0.3146], ["P", 0.375, 0.375, 0.3146], ["P", 0.125, 0.625, 0.3146], ["P", 0.375, 0.875, 0.3146], ["P", 0.625, 0.125, 0.3146], ["P", 0.875, 0.375, 0.3146], ["P", 0.625, 0.625, 0.3146], ["P", 0.875, 0.875, 0.3146], ["In", 0.0, 0.0, 0.2696], ["In", 0.25, 0.25, 0.2696], ["In", 0.0, 0.5, 0.2696], ["In", 0.25, 0.75, 0.2696], ["In", 0.5, 0.0, 0.2696], ["In", 0.75, 0.25, 0.2696], ["In", 0.5, 0.5, 0.2696], ["In", 0.75, 0.75, 0.2696], ["P", 0.125, 0.375, 0.2247], ["P", 0.375, 0.125, 0.2247], ["P", 0.125, 0.875, 0.2247], ["P", 0.375, 0.625, 0.2247], ["P", 0.625, 0.375, 0.2247], ["P", 0.875, 0.125, 0.2247], ["P", 0.625, 0.875, 0.2247], ["P", 0.875, 0.625, 0.2247], ["In", 0.0, 0.25, 0.1797], ["In", 0.25, 0.0, 0.1797], ["In", 0.0, 0.75, 0.1797], ["In", 0.25, 0.5, 0.1797], ["In", 0.5, 0.25, 0.1797], ["In", 0.75, 0.0, 0.1797], ["In", 0.5, 0.75, 0.1797], ["In", 0.75, 0.5, 0.1797], ["P", 0.125, 0.125, 0.1348], ["P", 0.375, 0.375, 0.1348], ["P", 0.125, 0.625, 0.1348], ["P", 0.375, 0.875, 0.1348], ["P", 0.625, 0.125, 0.1348], ["P", 0.875, 0.375, 0.1348], ["P", 0.625, 0.625, 0.1348], ["P", 0.875, 0.875, 0.1348], ["In", 0.0072, 0.9999, 0.0892], ["In", 0.254, 0.2477, 0.0862], ["In", 0.0071, 0.4885, 0.0897], ["In", 0.2517, 0.7498, 0.0888], ["In", 0.4913, 0.0055, 0.0891], ["In", 0.748, 0.2546, 0.0891], ["In", 0.4974, 0.4986, 0.0866], ["In", 0.7543, 0.7421, 0.0919], ["P", 0.1201, 0.3638, 0.0373], ["P", 0.3671, 0.1185, 0.0367], ["P", 0.1512, 0.8966, 0.0429], ["P", 0.3508, 0.6101, 0.0374], ["P", 0.6315, 0.3808, 0.0392], ["P", 0.8775, 0.1267, 0.0462], ["P", 0.6142, 0.8606, 0.0509], ["P", 0.8814, 0.617, 0.0476], ["In", 0.9871, 0.2341, 0.9915], ["In", 0.2444, 0.005, 0.9757], ["In", 0.0131, 0.7594, 0.0155], ["In", 0.1851, 0.5216, 0.988], ["In", 0.5277, 0.222, 0.0007], ["In", 0.7538, 0.979, 0.0131], ["In", 0.4698, 0.7639, 0.0064], ["In", 0.7763, 0.4971, 0.994], ["Ga", 0.3887, 0.2271, 0.9069], ["O", 0.2008, 0.188, 0.715], ["O", 0.6221, 0.4838, 0.6067], ["Ga", 0.4608, 0.8338, 0.922], ["O", 0.1208, 0.3951, 0.753], ["O", 0.0696, 0.653, 0.7769], ["O", 0.4838, 0.9755, 0.8031], ["O", 0.3248, 0.722, 0.683], ["O", 0.7091, 0.9205, 0.9476], ["O", 0.7344, 0.8815, 0.8352], ["O", 0.2642, 0.7661, 0.5334], ["O", 0.3579, 0.1203, 0.5005], ["Ga", 0.2329, 0.4176, 0.8873], ["O", 0.9028, 0.8317, 0.4811], ["O", 0.6505, 0.102, 0.9862], ["O", 0.2302, 0.9735, 0.6664], ["O", 0.7336, 0.8069, 0.5366], ["O", 0.081, 0.0605, 0.871], ["Ga", 0.3927, 0.7771, 0.8333], ["O", 0.0905, 0.91, 0.7224], ["Ga", 0.0694, 0.2352, 0.5906], ["Ga", 0.2214, 0.247, 0.6628], ["O", 0.1336, 0.7198, 0.8677], ["O", 0.2265, 0.4078, 0.6661], ["O", 0.502, 0.151, 0.575], ["O", 0.3293, 0.2003, 0.6262], ["Ga", 0.6444, 0.6203, 0.9272], ["O", 0.9588, 0.5718, 0.8999], ["O", 0.3577, 0.7558, 0.8901], ["Ga", 0.0188, 0.1107, 0.8221], ["Ga", 0.687, 0.3637, 0.9009], ["Ga", 0.486, 0.9446, 0.7451], ["O", 0.1561, 0.6204, 0.6191], ["O", 0.0609, 0.0904, 0.9562], ["Ga", 0.5718, 0.335, 0.5928], ["Ga", 0.69, 0.5485, 0.7437], ["O", 0.1555, 0.9039, 0.9284], ["O", 0.1509, 0.1267, 0.5636], ["Ga", 0.6992, 0.7249, 0.8295], ["Ga", 0.9453, 0.1395, 0.672], ["O", 0.764, 0.7793, 0.6179], ["Ga", 0.0418, 0.6963, 0.914], ["Ga", 0.1704, 0.4271, 0.5363], ["O", 0.8539, 0.6584, 0.8233], ["Ga", 0.3754, 0.2004, 0.7565], ["Ga", 0.6901, 0.6569, 0.5204], ["Ga", 0.249, 0.489, 0.6155], ["O", 0.1393, 0.8774, 0.6029], ["O", 0.5307, 0.2057, 0.7819], ["O", 0.1361, 0.4519, 0.9304], ["O", 0.4076, 0.0705, 0.7231], ["O", 0.6962, 0.6228, 0.874], ["O", 0.3497, 0.7932, 0.6039], ["Hf", 0.4531, 0.5267, 0.5543], ["Ga", 0.5914, 0.0508, 0.5455], ["O", 0.4364, 0.3576, 0.567], ["O", 0.9353, 0.2196, 0.562], ["Ga", 0.4016, 0.4375, 0.75], ["O", 0.5669, 0.4585, 0.7548], ["O", 0.1381, 0.3745, 0.5895], ["Ga", 0.8177, 0.8107, 0.9486], ["O", 0.0772, 0.2259, 0.7937], ["O", 0.9627, 0.097, 0.7267], ["O", 0.4212, 0.1555, 0.8567], ["O", 0.8217, 0.1934, 0.6405], ["O", 0.8477, 0.5311, 0.7478], ["O", 0.9515, 0.9868, 0.6517], ["O", 0.5854, 0.256, 0.6422], ["O", 0.5725, 0.6645, 0.5568], ["O", 0.2925, 0.9088, 0.8418], ["O", 0.3961, 0.5524, 0.6172], ["Ga", 0.7975, 0.1749, 0.5848], ["Ga", 0.1823, 0.3473, 0.8062], ["O", 0.2716, 0.5266, 0.5579], ["O", 0.5298, 0.9548, 0.8976], ["O", 0.9883, 0.7762, 0.6527], ["Ga", 0.8179, 0.0137, 0.8412], ["O", 0.534, 0.7127, 0.9468], ["O", 0.4691, 0.9922, 0.6451], ["O", 0.597, 0.4595, 0.5148], ["O", 0.6411, 0.9482, 0.7334], ["O", 0.6917, 0.6361, 0.6954], ["O", 0.9988, 0.2658, 0.9137], ["O", 0.874, 0.1677, 0.8358], ["Ga", 0.9473, 0.5745, 0.5547], ["O", 0.6615, 0.6501, 0.4666], ["Ga", 0.9754, 0.4252, 0.9217], ["O", 0.0771, 0.1939, 0.6441], ["Ga", 0.2237, 0.84, 0.8853], ["O", 0.7415, 0.2229, 0.919], ["O", 0.861, 0.8065, 0.7453], ["Ga", 0.4768, 0.1391, 0.6339], ["Ga", 0.0161, 0.6269, 0.643], ["O", 0.0295, 0.4766, 0.5182], ["O", 0.4376, 0.3094, 0.7183], ["O", 0.1891, 0.4883, 0.8374], ["O", 0.8667, 0.056, 0.4958], ["O", 0.9086, 0.3957, 0.9716], ["O", 0.3654, 0.3789, 0.9101], ["Ga", 0.0083, 0.9752, 0.9174], ["Ga", 0.7373, 0.3999, 0.5245], ["O", 0.6578, 0.4687, 0.9414], ["O", 0.772, 0.6634, 0.9562], ["O", 0.2441, 0.3044, 0.5163], ["Hf", 0.2394, 0.0054, 0.728], ["Ga", 0.9525, 0.9436, 0.7468], ["O", 0.8356, 0.4059, 0.8813], ["O", 0.7837, 0.4469, 0.6664], ["Hf", 0.6471, 0.0706, 0.9259], ["Ga", 0.3335, 0.9416, 0.6246], ["Ga", 0.5845, 0.2987, 0.7416], ["Ga", 0.1353, 0.1783, 0.904], ["Ga", 0.3538, 0.7224, 0.7372], ["Ga", 0.8936, 0.8658, 0.618], ["O", 0.1869, 0.2814, 0.8629], ["O", 0.0979, 0.9256, 0.5079], ["O", 0.4094, 0.5764, 0.4979], ["Ga", 0.9188, 0.6684, 0.7715], ["O", 0.2703, 0.1418, 0.9296], ["Ga", 0.564, 0.2048, 0.8362], ["Ga", 0.7258, 0.2971, 0.6664], ["Hf", 0.7141, 0.5969, 0.6346], ["O", 0.5149, 0.1869, 0.9362], ["O", 0.5983, 0.3387, 0.858], ["O", 0.8889, 0.869, 0.994], ["O", 0.27, 0.0991, 0.7843], ["O", 0.805, 0.5463, 0.5322], ["Ga", 0.4189, 0.6925, 0.6413], ["O", 0.8975, 0.5769, 0.61], ["O", 0.7187, 0.2777, 0.7205], ["Ga", 0.0875, 0.9018, 0.6616], ["Ga", 0.6248, 0.7986, 0.5849], ["O", 0.7098, 0.2976, 0.5677], ["Ga", 0.1003, 0.9761, 0.5607], ["O", 0.033, 0.705, 0.5519], ["O", 0.4057, 0.8671, 0.4863], ["O", 0.3246, 0.8775, 0.7499], ["O", 0.3069, 0.5506, 0.7349], ["O", 0.0925, 0.6667, 0.9667], ["O", 0.387, 0.885, 0.9685], ["Ga", 0.0596, 0.2449, 0.7384], ["Ga", 0.1691, 0.6364, 0.818], ["O", 0.6791, 0.6807, 0.7757], ["Ga", 0.5857, 0.937, 0.8437], ["O", 0.6049, 0.0875, 0.49], ["Hf", 0.6772, 0.79, 0.7281], ["Hf", 0.329, 0.179, 0.5546], ["O", 0.7361, 0.0423, 0.5668], ["O", 0.5074, 0.7749, 0.7371], ["Ga", 0.8393, 0.5559, 0.8647], ["Ga", 0.1727, 0.4883, 0.7124], ["O", 0.3311, 0.3364, 0.7867], ["Ga", 0.354, 0.0432, 0.8258], ["O", 0.0619, 0.1653, 0.4749], ["O", 0.32, 0.9998, 0.5706], ["O", 0.9455, 0.9809, 0.8027], ["O", 0.6602, 0.083, 0.8544], ["Ga", 0.9062, 0.447, 0.7035], ["Ga", 0.8347, 0.9268, 0.5271], ["Ga", 0.8717, 0.2007, 0.8903], ["O", 0.1245, 0.6718, 0.4705], ["O", 0.8187, 0.2993, 0.4915], ["O", 0.3127, 0.6884, 0.7987], ["O", 0.9391, 0.9344, 0.5698], ["O", 0.9561, 0.3018, 0.7019], ["Ga", 0.9362, 0.1967, 0.5052], ["O", 0.5454, 0.7784, 0.8397], ["O", 0.9445, 0.8221, 0.9139], ["Ga", 0.3805, 0.874, 0.5426], ["O", 0.5729, 0.7168, 0.6341], ["Ga", 0.0479, 0.7777, 0.5014], ["Ga", 0.1924, 0.7358, 0.5818], ["O", 0.5335, 0.908, 0.5599], ["O", 0.0317, 0.5414, 0.6903], ["O", 0.8629, 0.0359, 0.8988]]}, "definitions": "The barrier for holes is the channel's valence edge less the insulator's, and that for electrons is the insulator's conduction edge less the channel's. By our own rule, the glass's valence edge passes over one filled level for every 20 anions, which in oxides usually puts it 0.2 to 0.7 eV under the highest, and with nitrogen can put it further. Its conduction edge passes over up to as many empty levels that are spread over fewer than ten atoms.", "run_times": ["r²SCAN and HSE06 on the channel's crystal in our DFT code (8 atoms): 28 s on 16 vCPUs (AMD EPYC).", "melt, quench and vibrations of the glass with PET-MAD, 6 runs (120 atoms): 2,593 to 2,874 s each on 4 vCPUs (AMD EPYC).", "r²SCAN relaxation of the glass in our DFT code, 6 runs (120 atoms): 208 to 909 s each on 16 vCPUs (AMD EPYC, Intel Xeon).", "levels of the glass in our DFT code, once with HSE06 and twice with dielectric-dependent PBE0, 6 runs (120 atoms): 415 to 1,217 s each on 16 vCPUs (AMD EPYC, Intel Xeon).", "melt and quench of the insulator on the channel with PET-MAD, 10 runs (263 atoms): 613 to 1,457 s each on 16 vCPUs (AMD EPYC, Intel Xeon).", "r²SCAN relaxation of the stack in our DFT code, 10 runs (263 atoms): 248 to 883 s each on 16 vCPUs (AMD EPYC, Intel Xeon)."]}